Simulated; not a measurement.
{"formula": "PbSn3Br8", "space_group": "R-3m", "property": "orbital make-up of the electronic states", "method": {"name": "r²SCAN+rVV10, with Löwdin's projections of the states", "program": "our DFT code", "known_error": "In our tests on 61 crystals, our DFT code and VASP agreed within 0.05 eV on a centre and 1 point on a share nine times in ten, but another choice of orbitals often changes a share by 10 to 60% of itself, and typically moves a centre by 0.1 eV, or by 0.3 for an early metal's d and 0.7 for a metal's p."}, "notes": ["Our DFT code projects the states on free atoms' orbitals, made orthogonal by Löwdin's method, and our own script averages over energy, so counts and shares are approximate.", "A shell's centre is the mean energy of the middle 80% of its filled states, over all its element's atoms, and its marks are the means around their 10% and 90% points. Its count includes its share of the bonds, so a formally empty shell has one too.", "Energies are from the valence-band top, and states are counted down to −17 eV. A shell may have gaps between its marks, so its centre is a mean and needn't be a level. Weight in a distant band can pull a mark far out, and the centre too.", "The shares of the highest filled and the lowest empty state are means over any states that are degenerate with them. Those within 0.3 eV can differ, since a flatter band nearby can outweigh that state.", "The rest of the states lies in shells that aren't named, such as most elements' outer s, or in no orbital, as between the atoms.", "These states are calculated without spin–orbit coupling, which would split Br 4p, Pb 6p and Sn 5p.", "The remaining notes are on the crystal's structure and ground state.", "Without spin–orbit coupling, the gap in r²SCAN+rVV10 of a halide of Tl or Pb is typically about 10% too narrow.", "With spin–orbit coupling a gap in r²SCAN+rVV10 is usually too narrow, so it needn't be nearer the real one than the gap without."], "values": {"filled_shells": {"Pb 6s": {"electrons_per_atom": 2.0, "centre_eV": -6.97, "lower_mark_eV": -8.0, "upper_mark_eV": -1.0}, "Pb 6p": {"electrons_per_atom": 1.4, "centre_eV": null, "lower_mark_eV": null, "upper_mark_eV": -2.3}, "Sn 5s": {"electrons_per_atom": 2.0, "centre_eV": -4.95, "lower_mark_eV": -6.9, "upper_mark_eV": -0.2}, "Sn 5p": {"electrons_per_atom": 1.4, "centre_eV": null, "lower_mark_eV": null, "upper_mark_eV": -2.4}, "Br 4p": {"electrons_per_atom": 5.3, "centre_eV": -2.34, "lower_mark_eV": -4.1, "upper_mark_eV": -0.8}}, "shares_within_0.3_eV_of_the_valence_band_top_percent": {"Br 4p": 71, "Sn 5s": 28, "the rest": 1}, "shares_within_0.3_eV_of_the_conduction_band_bottom_percent": {"Sn 5p": 64, "Pb 6p": 18, "Br 4p": 5, "the rest": 13}, "shares_of_the_highest_filled_state_percent": {"Br 4p": 71, "Sn 5s": 27, "the rest": 1}, "shares_of_the_lowest_empty_state_percent": {"Sn 5p": 66, "Pb 6p": 19, "the rest": 15}}, "structure": {"cell": {"a": 8.688, "c": 18.84}, "sites": [["Pb", "3a", 0, 0, 0], ["Sn", "9e", 0.5, 0, 0], ["Br", "6c", 0, 0, 0.2457], ["Br", "18h", 0.1645, 0.8355, 0.5786]], "relaxed_in": "r²SCAN+rVV10", "starting_structure": "a calculated one from the Alexandria database"}, "ground_state": {"method": "r²SCAN+rVV10", "program": "our DFT code", "energy_above_hull_meV_per_atom": 50, "magnetic_order": "none"}, "notes_on_the_results": {"notes": ["Part of Pb 6p lies far down, among the s bands, which pull its lower mark down to −14.6 eV, and can pull its centre too, which comes out at −4.30 eV, so neither is given as a value.", "Part of Sn 5p lies far down, among the s bands, which pull its lower mark down to −14.1 eV, and can pull its centre too, which comes out at −4.22 eV, so neither is given as a value."]}, "run_times": {"this_property": ["Our DFT code, r²SCAN+rVV10 single point with density of states (12 atoms, 4×4×4 k-mesh, 8×8×8 k-mesh for the density of states): 23 s on 16 vCPUs (Intel Xeon)."]}}